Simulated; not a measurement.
{"series": "on α-cristobalite SiO₂(101) with 4.9 single silanols per nm²: first a precursor of Si binds at O–H and loses Cl as HCl; and in this step an H atom takes the grafted group's Cl, as HCl", "what_changes": "the rest of the precursor", "about": "These values are gathered from the members' own records, and the series may have further members that aren't given here. A pair of members is compared in the methods that have both. The methods disagree on it if two put it in opposite orders, each by more than any stated margin, and it's otherwise too close to tell if one is within that margin. Signs are counted likewise. A percentage is null where the mean size is within the margin. Agreement between methods doesn't show that they're right.", "quantities": [{"quantity": "the barrier from the lowest earlier minimum on the surface to the saddle, in eV", "methods_and_checks": ["Plane-wave PAW DFT on slabs in the DFT code, with no zero-point terms. A learned potential proposed the structures, r²SCAN+rVV10 converged them, and any other method is a single point on those. This sort of step hasn't been checked against measurements. Where 17 of our saddles' energies from the gas were set against experiments, mostly for small molecules on silicon and metals, r²SCAN+rVV10 was off by 0.38 eV on average (70% of their mean size), and too low in 16. On the same structures the error was 0.30 eV (55%) in rev-vdW-DF2, 0.28 eV (51%) in RPBE. RPBE has no dispersion term, so can put a state that dispersion binds, as it does a large adsorbed molecule, far too high. The methods' agreement is therefore also counted without it. A value “on a cluster” is a hybrid's on the slab, corrected to the named method on a cluster that is cut from it, and so isn't independent of that hybrid's."], "members": [{"member": "Si(nPr)Cl₃", "note": "Its radical was aimed by rule, with no wider search.", "r²SCAN+rVV10": 0.64, "CCSD(T) on a cluster": 0.97, "HSE06-D3(BJ)": 0.75, "rev-vdW-DF2": 0.44, "RPBE": 0.52, "ωB97M-V": 0.95}, {"member": "SiCl₄", "note": "Its radical was aimed by rule, with no wider search.", "r²SCAN+rVV10": 0.58, "CCSD(T) on a cluster": 0.87, "HSE06-D3(BJ)": 0.68, "rev-vdW-DF2": 0.4, "RPBE": 0.43, "ωB97M-V": 0.86}, {"member": "Si₂Cl₆", "note": "Its radical was aimed by rule, with no wider search.", "r²SCAN+rVV10": 0.51, "CCSD(T) on a cluster": 0.84, "HSE06-D3(BJ)": 0.63, "rev-vdW-DF2": 0.34, "RPBE": 0.4, "ωB97M-V": 0.81}], "agreement": {"margin": 0.03, "all methods but CCSD(T) on a cluster and RPBE": {"on_each_member's_sign": {"agree": 3, "disagree": 0}, "on_each_pair's_order": {"agree": 3, "disagree": 0}}, "all methods": {"on_each_member's_sign": {"agree": 3, "disagree": 0}, "on_each_pair's_order": {"agree": 2, "disagree": 0, "too_close_to_tell": 1}}, "HSE06-D3(BJ) against r²SCAN+rVV10": {"on_each_member's_sign": {"agree": 3, "disagree": 0}, "on_each_pair's_order": {"agree": 3, "disagree": 0}, "mean_difference": 0.11, "mean_absolute_difference_as_percent_of_the_mean_size": 19.1, "mean_absolute_difference_in_changes_between_members_as_percent_of_their_mean_size": 15.4}, "rev-vdW-DF2 against r²SCAN+rVV10": {"on_each_member's_sign": {"agree": 3, "disagree": 0}, "on_each_pair's_order": {"agree": 3, "disagree": 0}, "mean_difference": -0.183, "mean_absolute_difference_as_percent_of_the_mean_size": 31.8, "mean_absolute_difference_in_changes_between_members_as_percent_of_their_mean_size": 23.1}, "ωB97M-V against r²SCAN+rVV10": {"on_each_member's_sign": {"agree": 3, "disagree": 0}, "on_each_pair's_order": {"agree": 3, "disagree": 0}, "mean_difference": 0.297, "mean_absolute_difference_as_percent_of_the_mean_size": 51.4, "mean_absolute_difference_in_changes_between_members_as_percent_of_their_mean_size": 23.1}, "CCSD(T) on a cluster against r²SCAN+rVV10": {"on_each_member's_sign": {"agree": 3, "disagree": 0}, "on_each_pair's_order": {"agree": 2, "disagree": 0, "too_close_to_tell": 1}, "mean_difference": 0.317, "mean_absolute_difference_as_percent_of_the_mean_size": 54.9, "mean_absolute_difference_in_changes_between_members_as_percent_of_their_mean_size": 30.8}, "RPBE against r²SCAN+rVV10": {"on_each_member's_sign": {"agree": 3, "disagree": 0}, "on_each_pair's_order": {"agree": 2, "disagree": 0, "too_close_to_tell": 1}, "mean_difference": -0.127, "mean_absolute_difference_as_percent_of_the_mean_size": 22.0, "mean_absolute_difference_in_changes_between_members_as_percent_of_their_mean_size": 30.8}}}, {"quantity": "the largest rise on the whole way from the reactants to the products, any desorption included, in eV", "methods_and_checks": ["Plane-wave PAW DFT on slabs in the DFT code, with no zero-point terms. A learned potential proposed the structures, r²SCAN+rVV10 converged them, and any other method is a single point on those. This sort of step hasn't been checked against measurements. Where 17 of our saddles' energies from the gas were set against experiments, mostly for small molecules on silicon and metals, r²SCAN+rVV10 was off by 0.38 eV on average (70% of their mean size), and too low in 16. On the same structures the error was 0.30 eV (55%) in rev-vdW-DF2, 0.28 eV (51%) in RPBE. RPBE has no dispersion term, so can put a state that dispersion binds, as it does a large adsorbed molecule, far too high. The methods' agreement is therefore also counted without it. A value “on a cluster” is a hybrid's on the slab, corrected to the named method on a cluster that is cut from it, and so isn't independent of that hybrid's."], "members": [{"member": "Si(nPr)Cl₃", "note": "Its radical was aimed by rule, with no wider search.", "r²SCAN+rVV10": 0.64, "CCSD(T) on a cluster": 0.97, "HSE06-D3(BJ)": 0.75, "rev-vdW-DF2": 0.44, "RPBE": 0.56, "ωB97M-V": 0.98}, {"member": "SiCl₄", "note": "Its radical was aimed by rule, with no wider search.", "r²SCAN+rVV10": 0.58, "CCSD(T) on a cluster": 0.89, "HSE06-D3(BJ)": 0.68, "rev-vdW-DF2": 0.4, "RPBE": 0.5, "ωB97M-V": 0.88}, {"member": "Si₂Cl₆", "note": "Its radical was aimed by rule, with no wider search.", "r²SCAN+rVV10": 0.51, "CCSD(T) on a cluster": 0.85, "HSE06-D3(BJ)": 0.63, "rev-vdW-DF2": 0.34, "RPBE": 0.45, "ωB97M-V": 0.85}], "agreement": {"margin": 0.03, "all methods but CCSD(T) on a cluster and RPBE": {"on_each_member's_sign": {"agree": 3, "disagree": 0}, "on_each_pair's_order": {"agree": 2, "disagree": 0, "too_close_to_tell": 1}}, "all methods": {"on_each_member's_sign": {"agree": 3, "disagree": 0}, "on_each_pair's_order": {"agree": 2, "disagree": 0, "too_close_to_tell": 1}}, "HSE06-D3(BJ) against r²SCAN+rVV10": {"on_each_member's_sign": {"agree": 3, "disagree": 0}, "on_each_pair's_order": {"agree": 3, "disagree": 0}, "mean_difference": 0.11, "mean_absolute_difference_as_percent_of_the_mean_size": 19.1, "mean_absolute_difference_in_changes_between_members_as_percent_of_their_mean_size": 15.4}, "rev-vdW-DF2 against r²SCAN+rVV10": {"on_each_member's_sign": {"agree": 3, "disagree": 0}, "on_each_pair's_order": {"agree": 3, "disagree": 0}, "mean_difference": -0.183, "mean_absolute_difference_as_percent_of_the_mean_size": 31.8, "mean_absolute_difference_in_changes_between_members_as_percent_of_their_mean_size": 23.1}, "ωB97M-V against r²SCAN+rVV10": {"on_each_member's_sign": {"agree": 3, "disagree": 0}, "on_each_pair's_order": {"agree": 2, "disagree": 0, "too_close_to_tell": 1}, "mean_difference": 0.327, "mean_absolute_difference_as_percent_of_the_mean_size": 56.6, "mean_absolute_difference_in_changes_between_members_as_percent_of_their_mean_size": 30.8}, "CCSD(T) on a cluster against r²SCAN+rVV10": {"on_each_member's_sign": {"agree": 3, "disagree": 0}, "on_each_pair's_order": {"agree": 3, "disagree": 0}, "mean_difference": 0.327, "mean_absolute_difference_as_percent_of_the_mean_size": 56.6, "mean_absolute_difference_in_changes_between_members_as_percent_of_their_mean_size": 23.1}, "RPBE against r²SCAN+rVV10": {"on_each_member's_sign": {"agree": 3, "disagree": 0}, "on_each_pair's_order": {"agree": 3, "disagree": 0}, "mean_difference": -0.0733, "mean_absolute_difference_as_percent_of_the_mean_size": 12.7, "mean_absolute_difference_in_changes_between_members_as_percent_of_their_mean_size": 15.4}}}, {"quantity": "the saddle's energy from the gas, in eV", "methods_and_checks": ["Plane-wave PAW DFT on slabs in the DFT code, with no zero-point terms. A learned potential proposed the structures, r²SCAN+rVV10 converged them, and any other method is a single point on those. This sort of step hasn't been checked against measurements. Where 17 of our saddles' energies from the gas were set against experiments, mostly for small molecules on silicon and metals, r²SCAN+rVV10 was off by 0.38 eV on average (70% of their mean size), and too low in 16. On the same structures the error was 0.30 eV (55%) in rev-vdW-DF2, 0.28 eV (51%) in RPBE. RPBE has no dispersion term, so can put a state that dispersion binds, as it does a large adsorbed molecule, far too high. The methods' agreement is therefore also counted without it. A value “on a cluster” is a hybrid's on the slab, corrected to the named method on a cluster that is cut from it, and so isn't independent of that hybrid's."], "members": [{"member": "Si(nPr)Cl₃", "note": "Its radical was aimed by rule, with no wider search.", "r²SCAN+rVV10": 0.6, "CCSD(T) on a cluster": 0.97, "HSE06-D3(BJ)": 0.74, "rev-vdW-DF2": 0.4, "RPBE": 0.56, "ωB97M-V": 0.98}, {"member": "SiCl₄", "note": "Its radical was aimed by rule, with no wider search.", "r²SCAN+rVV10": 0.49, "CCSD(T) on a cluster": 0.89, "HSE06-D3(BJ)": 0.64, "rev-vdW-DF2": 0.31, "RPBE": 0.5, "ωB97M-V": 0.88}, {"member": "Si₂Cl₆", "note": "Its radical was aimed by rule, with no wider search.", "r²SCAN+rVV10": 0.47, "CCSD(T) on a cluster": 0.85, "HSE06-D3(BJ)": 0.61, "rev-vdW-DF2": 0.3, "RPBE": 0.45, "ωB97M-V": 0.85}], "agreement": {"margin": 0.03, "all methods but CCSD(T) on a cluster and RPBE": {"on_each_member's_sign": {"agree": 3, "disagree": 0}, "on_each_pair's_order": {"agree": 2, "disagree": 0, "too_close_to_tell": 1}}, "all methods": {"on_each_member's_sign": {"agree": 3, "disagree": 0}, "on_each_pair's_order": {"agree": 2, "disagree": 0, "too_close_to_tell": 1}}, "HSE06-D3(BJ) against r²SCAN+rVV10": {"on_each_member's_sign": {"agree": 3, "disagree": 0}, "on_each_pair's_order": {"agree": 2, "disagree": 0, "too_close_to_tell": 1}, "mean_difference": 0.143, "mean_absolute_difference_as_percent_of_the_mean_size": 27.6, "mean_absolute_difference_in_changes_between_members_as_percent_of_their_mean_size": 7.7}, "rev-vdW-DF2 against r²SCAN+rVV10": {"on_each_member's_sign": {"agree": 3, "disagree": 0}, "on_each_pair's_order": {"agree": 2, "disagree": 0, "too_close_to_tell": 1}, "mean_difference": -0.183, "mean_absolute_difference_as_percent_of_the_mean_size": 35.3, "mean_absolute_difference_in_changes_between_members_as_percent_of_their_mean_size": 23.1}, "ωB97M-V against r²SCAN+rVV10": {"on_each_member's_sign": {"agree": 3, "disagree": 0}, "on_each_pair's_order": {"agree": 2, "disagree": 0, "too_close_to_tell": 1}, "mean_difference": 0.383, "mean_absolute_difference_as_percent_of_the_mean_size": 73.7, "mean_absolute_difference_in_changes_between_members_as_percent_of_their_mean_size": 7.7}, "CCSD(T) on a cluster against r²SCAN+rVV10": {"on_each_member's_sign": {"agree": 3, "disagree": 0}, "on_each_pair's_order": {"agree": 2, "disagree": 0, "too_close_to_tell": 1}, "mean_difference": 0.383, "mean_absolute_difference_as_percent_of_the_mean_size": 73.7, "mean_absolute_difference_in_changes_between_members_as_percent_of_their_mean_size": 23.1}, "RPBE against r²SCAN+rVV10": {"on_each_member's_sign": {"agree": 3, "disagree": 0}, "on_each_pair's_order": {"agree": 2, "disagree": 0, "too_close_to_tell": 1}, "mean_difference": -0.0167, "mean_absolute_difference_as_percent_of_the_mean_size": 4.5, "mean_absolute_difference_in_changes_between_members_as_percent_of_their_mean_size": 38.5}}}, {"quantity": "the adsorption energy, in eV", "methods_and_checks": ["Plane-wave PAW DFT on slabs in the DFT code, with no zero-point terms. A learned potential proposed the structures, r²SCAN+rVV10 converged them, and any other method is a single point on those. This sort of step hasn't been checked against measurements. Where 17 of our saddles' energies from the gas were set against experiments, mostly for small molecules on silicon and metals, r²SCAN+rVV10 was off by 0.38 eV on average (70% of their mean size), and too low in 16. On the same structures the error was 0.30 eV (55%) in rev-vdW-DF2, 0.28 eV (51%) in RPBE. RPBE has no dispersion term, so can put a state that dispersion binds, as it does a large adsorbed molecule, far too high. The methods' agreement is therefore also counted without it. A value “on a cluster” is a hybrid's on the slab, corrected to the named method on a cluster that is cut from it, and so isn't independent of that hybrid's."], "members": [{"member": "Si(nPr)Cl₃", "note": "Its radical was aimed by rule, with no wider search.", "r²SCAN+rVV10": -0.04, "CCSD(T) on a cluster": 0.0, "HSE06-D3(BJ)": -0.02, "rev-vdW-DF2": -0.04, "RPBE": 0.04, "ωB97M-V": 0.03}, {"member": "SiCl₄", "note": "Its radical was aimed by rule, with no wider search.", "r²SCAN+rVV10": -0.09, "CCSD(T) on a cluster": 0.01, "HSE06-D3(BJ)": -0.05, "rev-vdW-DF2": -0.08, "RPBE": 0.07, "ωB97M-V": 0.01}, {"member": "Si₂Cl₆", "note": "Its radical was aimed by rule, with no wider search.", "r²SCAN+rVV10": -0.04, "CCSD(T) on a cluster": 0.01, "HSE06-D3(BJ)": -0.01, "rev-vdW-DF2": -0.04, "RPBE": 0.05, "ωB97M-V": 0.04}], "agreement": {"margin": 0.03, "all methods but CCSD(T) on a cluster and RPBE": {"on_each_member's_sign": {"agree": 0, "disagree": 1, "too_close_to_tell": 2}, "on_each_pair's_order": {"agree": 0, "disagree": 0, "too_close_to_tell": 3}}, "all methods": {"on_each_member's_sign": {"agree": 0, "disagree": 3}, "on_each_pair's_order": {"agree": 0, "disagree": 0, "too_close_to_tell": 3}}, "HSE06-D3(BJ) against r²SCAN+rVV10": {"on_each_member's_sign": {"agree": 1, "disagree": 0, "too_close_to_tell": 2}, "on_each_pair's_order": {"agree": 1, "disagree": 0, "too_close_to_tell": 2}, "mean_difference": 0.03, "mean_absolute_difference_as_percent_of_the_mean_size": 52.9, "mean_absolute_difference_in_changes_between_members_as_percent_of_their_mean_size": 40.0}, "rev-vdW-DF2 against r²SCAN+rVV10": {"on_each_member's_sign": {"agree": 3, "disagree": 0}, "on_each_pair's_order": {"agree": 2, "disagree": 0, "too_close_to_tell": 1}, "mean_difference": 0.00333, "mean_absolute_difference_as_percent_of_the_mean_size": 5.9, "mean_absolute_difference_in_changes_between_members_as_percent_of_their_mean_size": 20.0}, "ωB97M-V against r²SCAN+rVV10": {"on_each_member's_sign": {"agree": 0, "disagree": 1, "too_close_to_tell": 2}, "on_each_pair's_order": {"agree": 0, "disagree": 0, "too_close_to_tell": 3}, "mean_difference": 0.0833, "mean_absolute_difference_as_percent_of_the_mean_size": 147.1, "mean_absolute_difference_in_changes_between_members_as_percent_of_their_mean_size": 60.0}, "CCSD(T) on a cluster against r²SCAN+rVV10": {"on_each_member's_sign": {"agree": 0, "disagree": 0, "too_close_to_tell": 3}, "on_each_pair's_order": {"agree": 0, "disagree": 0, "too_close_to_tell": 3}, "mean_difference": 0.0633, "mean_absolute_difference_as_percent_of_the_mean_size": 111.8, "mean_absolute_difference_in_changes_between_members_as_percent_of_their_mean_size": 120.0}, "RPBE against r²SCAN+rVV10": {"on_each_member's_sign": {"agree": 0, "disagree": 3}, "on_each_pair's_order": {"agree": 0, "disagree": 0, "too_close_to_tell": 3}, "mean_difference": 0.11, "mean_absolute_difference_as_percent_of_the_mean_size": 194.1, "mean_absolute_difference_in_changes_between_members_as_percent_of_their_mean_size": 160.0}}}, {"quantity": "the reaction energy, in eV", "methods_and_checks": ["Plane-wave PAW DFT on slabs in the DFT code, with no zero-point terms. A learned potential proposed the structures, r²SCAN+rVV10 converged them, and any other method is a single point on those. This sort of step hasn't been checked against measurements. Where 17 of our saddles' energies from the gas were set against experiments, mostly for small molecules on silicon and metals, r²SCAN+rVV10 was off by 0.38 eV on average (70% of their mean size), and too low in 16. On the same structures the error was 0.30 eV (55%) in rev-vdW-DF2, 0.28 eV (51%) in RPBE. RPBE has no dispersion term, so can put a state that dispersion binds, as it does a large adsorbed molecule, far too high. The methods' agreement is therefore also counted without it. A value “on a cluster” is a hybrid's on the slab, corrected to the named method on a cluster that is cut from it, and so isn't independent of that hybrid's."], "members": [{"member": "Si(nPr)Cl₃", "note": "Its radical was aimed by rule, with no wider search.", "r²SCAN+rVV10": 0.41, "CCSD(T) on a cluster": 0.48, "HSE06-D3(BJ)": 0.45, "rev-vdW-DF2": 0.2, "RPBE": -0.04, "ωB97M-V": 0.55}, {"member": "SiCl₄", "note": "Its radical was aimed by rule, with no wider search.", "r²SCAN+rVV10": 0.26, "CCSD(T) on a cluster": 0.35, "HSE06-D3(BJ)": 0.31, "rev-vdW-DF2": 0.06, "RPBE": -0.07, "ωB97M-V": 0.4}, {"member": "Si₂Cl₆", "note": "Its radical was aimed by rule, with no wider search.", "r²SCAN+rVV10": 0.23, "CCSD(T) on a cluster": 0.28, "HSE06-D3(BJ)": 0.26, "rev-vdW-DF2": 0.03, "RPBE": -0.07, "ωB97M-V": 0.32}], "agreement": {"margin": 0.03, "all methods but CCSD(T) on a cluster and RPBE": {"on_each_member's_sign": {"agree": 2, "disagree": 0, "too_close_to_tell": 1}, "on_each_pair's_order": {"agree": 2, "disagree": 0, "too_close_to_tell": 1}}, "all methods": {"on_each_member's_sign": {"agree": 0, "disagree": 3}, "on_each_pair's_order": {"agree": 0, "disagree": 0, "too_close_to_tell": 3}}, "HSE06-D3(BJ) against r²SCAN+rVV10": {"on_each_member's_sign": {"agree": 3, "disagree": 0}, "on_each_pair's_order": {"agree": 2, "disagree": 0, "too_close_to_tell": 1}, "mean_difference": 0.04, "mean_absolute_difference_as_percent_of_the_mean_size": 13.3, "mean_absolute_difference_in_changes_between_members_as_percent_of_their_mean_size": 11.1}, "rev-vdW-DF2 against r²SCAN+rVV10": {"on_each_member's_sign": {"agree": 2, "disagree": 0, "too_close_to_tell": 1}, "on_each_pair's_order": {"agree": 2, "disagree": 0, "too_close_to_tell": 1}, "mean_difference": -0.203, "mean_absolute_difference_as_percent_of_the_mean_size": 67.8, "mean_absolute_difference_in_changes_between_members_as_percent_of_their_mean_size": 5.6}, "ωB97M-V against r²SCAN+rVV10": {"on_each_member's_sign": {"agree": 3, "disagree": 0}, "on_each_pair's_order": {"agree": 2, "disagree": 0, "too_close_to_tell": 1}, "mean_difference": 0.123, "mean_absolute_difference_as_percent_of_the_mean_size": 41.1, "mean_absolute_difference_in_changes_between_members_as_percent_of_their_mean_size": 27.8}, "CCSD(T) on a cluster against r²SCAN+rVV10": {"on_each_member's_sign": {"agree": 3, "disagree": 0}, "on_each_pair's_order": {"agree": 2, "disagree": 0, "too_close_to_tell": 1}, "mean_difference": 0.07, "mean_absolute_difference_as_percent_of_the_mean_size": 23.3, "mean_absolute_difference_in_changes_between_members_as_percent_of_their_mean_size": 22.2}, "RPBE against r²SCAN+rVV10": {"on_each_member's_sign": {"agree": 0, "disagree": 3}, "on_each_pair's_order": {"agree": 0, "disagree": 0, "too_close_to_tell": 3}, "mean_difference": -0.36, "mean_absolute_difference_as_percent_of_the_mean_size": 120.0, "mean_absolute_difference_in_changes_between_members_as_percent_of_their_mean_size": 83.3}}}]}